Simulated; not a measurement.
{"formula": "TmPO4", "space_group": "I4_1/amd", "property": "the optical frequencies, with the atoms that move in each", "method": {"name": "lattice dynamics at Γ, starting from the crystal as relaxed in vdW-DF-cx", "program": "VASP 6.6.1", "run_in": "vdW-DF-cx", "as_run": ["VASP calculated the vibrations at Γ from displacements in vdW-DF-cx, for the relaxed crystal."], "in_general": "The harmonic frequencies at the zone centre of the primitive cell are calculated in the ground state's own method and magnetic order, for a metal or an insulator. They leave out the longitudinal shift, anharmonicity and the rest of the zone, so they can't show that a crystal is stable. Against 15 or more crystals' measurements, r²SCAN's and HSE06's highest frequency was typically 2 or 3% off, more if soft. Our DFT code gives the force constants, or VASP the forces on displaced atoms, from which our own scripts take them. The scripts impose the crystal's symmetry and the acoustic sum rule, and find the modes.", "caveats": ["Our PAW files hold the 4f electrons of Tm in the core, as those of a trivalent ion, so its 4f moments and levels are left out unless a method treats that shell by name."]}, "notes": ["VASP calculated the vibrations at Γ from displacements in vdW-DF-cx, for the relaxed crystal."], "structure": {"origin_choice": 2, "cell": {"a": 6.808, "c": 5.96}, "sites": [["Tm", "4a", 0, 0.75, 0.125], ["P", "4b", 0, 0.25, 0.375], ["O", "16h", 0, 0.0727, 0.2119]], "relaxed_in": "vdW-DF-cx", "starting_structure": "a measured one from the Crystallography Open Database"}, "values": {"lowest_optical_vibration_at_Γ_in_cm⁻¹": 105, "highest_vibration_at_Γ_without_the_longitudinal_shift_in_cm⁻¹": 1044}, "notes_on_the_results": {"notes": ["Optical vibrations at Γ in cm⁻¹, each with the element that has the largest share of its kinetic energy: 105 (100% O), 131 (×2, 77% Tm), 140 (95% Tm), 181 (×2, 76% O), 203 (×2, 50% O), 231 (100% O), 264 (55% O), 304 (×2, 71% O), 308 (100% O), 311 (66% O), 339 (×2, 95% O), 400 (100% O), 471 (100% O), 491 (×2, 71% O), 544 (100% O), 552 (×2, 78% O), 613 (65% O), 636 (70% O), 963 (100% O), 970 (×2, 60% O), 976 (100% O), 1001 (×2, 60% O), 1041 (56% O), 1044 (61% O). In a polar crystal these are the transverse frequencies.", "Each element's frequency in cm⁻¹, if one of its atoms moved in every primitive cell, all in step, with the other atoms held, as a root mean square over sites and directions: Tm 154, P 717 and O 585. The root mean square of all the frequencies at Γ, with the three acoustic ones as zero, is 564 cm⁻¹."]}, "run_times": {"this_calculation": ["VASP, vdW-DF-cx forces in one displaced cell for Γ phonons, 8 runs (12 atoms, 4×4×4 k-mesh): 36 s to 1.7 min each on 16 vCPUs, summing to 8.8 min."]}}